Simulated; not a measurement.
{"formula": "RuSb2", "space_group": "Pnnm", "property": "relaxed structure and ground state", "method": {"name": "vdW-DF2", "program": "VASP 6.6.1", "in_general": "The crystal is relaxed with density functional theory in VASP, a plane-wave PAW code, using vdW-DF2, a nonlocal van der Waals functional, with spin. DFT starts from a learned potential's guess (PET-MAD or PET-OMat) where that lies near the starting structure, and from the starting structure too where the guess goes far. A few collinear magnetic orders are tried wherever a moment survives, and the relaxation keeps the starting symmetry unless such an order lowers it. All this is at 0 K, for perfectly ordered crystals, without zero-point energy, spin–orbit coupling or a Hubbard U. VASP gives the energies, forces and stresses, and our own optimiser moves the atoms and the cell, with the stress corrected for the finite cutoff."}, "values": {"volume_Å3_per_atom": 24.34, "density_g_per_cm3": 7.84, "formation_energy_eV_per_atom": -0.053, "band_gap_eV": 0.12, "least_direct_gap_eV": 0.46, "magnetic_order": "none"}, "structure": {"cell": {"a": 6.185, "b": 6.984, "c": 3.381}, "sites": [["Ru", "2a", 0, 0, 0], ["Sb", "4g", 0.1836, 0.3597, 0]], "relaxed_in": "vdW-DF2", "starting_structure": "a measured one from the Crystallography Open Database", "before_relaxation": {"space_group": "Pnnm", "cell": {"a": 5.951, "b": 6.674, "c": 3.179}, "sites": [["Ru", "2a", 0, 0, 0], ["Sb", "4g", 0.1812, 0.359, 0]]}}, "measured": ["Measured at an unlisted temperature: a = 5.951 Å, b = 6.674 Å and c = 3.179 Å (Acta Chemica Scandinavica A 31, 253, 1977; COD 9009915). The relaxed volume is 15.7% larger. In the measured cell, the relaxed fractional coordinates put every atom within 0.02 Å of its measured place."], "notes_on_the_results": {"notes": ["Relaxed RuSb₂: space group Pnnm, 6 atoms in the primitive cell, 24.34 Å³ per atom, 7.84 g/cm³", "Neighbours: Ru has 6 Sb (2 at 2.76 and 4 at 2.77 Å) and 2 Ru at 3.38 Å. Sb has 3 Ru (1 at 2.76 and 2 at 2.77 Å) and 1 Sb at 3.00 Å.", "Formation energy: −0.053 eV per atom, from hcp Ru (space group P6_3/mmc) and rhombohedral Sb (space group R-3m).", "Magnetism: no moments survive from a start with parallel spins.", "Band gap (vdW-DF2): 0.12 eV, indirect, from the zone-boundary point k = (0.5, 0.5, 0.5) to a point near k = (0, 0, 0.28). The least direct gap is 0.46 eV, at the zone-boundary point k = (0.5, 0.5, 0.5). Here k is in the reciprocal axes of the conventional cell."]}, "run_times": {"this_calculation": ["VASP, vdW-DF2 single point, 3 runs (6 atoms): from 41 s (144 k-points) to 2.0 min (192 k-points) on 16 vCPUs, summing to 4.1 min.", "The learned potential PET-OMat, finite-difference Hessian to precondition DFT's relaxation (6 atoms): 7 s on 4 vCPUs (AMD EPYC).", "VASP, vdW-DF2 relaxation (6 atoms, 72 k-points, 4 steps): 93 s on 16 vCPUs (AMD EPYC).", "VASP, vdW-DF2 single point with band energies (6 atoms, 144 k-points, bands at 288 k-points): 4.2 min on 16 vCPUs (Intel Xeon).", "Together these used 2.6 vCPU-hours."]}}